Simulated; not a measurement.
{"formula": "Y2PoSe2", "space_group": "Immm", "property": "refractive index and optical absorption", "method": {"name": "r²SCAN with spin–orbit coupling, by independent particles, with the shift that would give HSE06's gap without the coupling, and without excitons, local fields or phonons", "program": "dft", "known_error": "In our tests it missed 15 measured gaps of compounds of Tl, Pb or Bi by 0.4 eV on average, mostly too low, and eight refractive indices were 4% too high."}, "notes": ["Each transition is smeared by 0.1 eV, which limits how well an onset is placed.", "The remaining notes are on the crystal's structure and ground state.", "Nearly all the compounds of Po from which the hull is built are copies of like elements' compounds, so a missing competing phase is likelier than usual.", "Without spin–orbit coupling, the gap in r²SCAN+rVV10 of a compound of Pb, Bi or Po can be far wider than the real one, as it is in PbTe and Bi₂Te₃.", "With spin–orbit coupling a gap in r²SCAN+rVV10 is usually too narrow, so it needn't be nearer the real one than the gap without."], "caution": "Some of these results are doubtful; see the notes after them.", "values": {"refractive_index_at_long_wavelengths": 2.72, "electronic_permittivity": 7.41, "refractive_index_at_589_nm": 3.63, "refractive_index_at_589_nm_by_polarisation": {"along a": 4.21, "along b": 2.93, "along c": 3.64}, "birefringence_at_long_wavelengths": 0.337, "birefringence_at_589_nm": 1.274, "abbe_number": null, "onset_of_direct_absorption_at_1_per_μm_eV": 2.08, "onset_above_band_gap_eV": 0.52, "onset_of_direct_absorption_at_10_per_μm_eV": 2.17, "direct_absorption_at_589_nm_per_μm": 4.8, "efficiency_of_an_ideal_solar_cell_0.5_μm_thick_by_direct_absorption_percent": 14.6}, "structure": {"cell": {"a": 4.273, "b": 5.625, "c": 13.566}, "sites": [["Y", "4i", 0, 0, 0.168], ["Po", "2b", 0, 0.5, 0.5], ["Se", "4j", 0.5, 0, 0.3072]], "relaxed_in": "r²SCAN+rVV10", "starting_structure": "a guess, made by putting other elements into another crystal's structure, with its cell estimated from like compounds, by learned potentials and a fit to DFT's volumes"}, "ground_state": {"method": "r²SCAN+rVV10", "program": "dft", "energy_above_hull_meV_per_atom": 24, "magnetic_order": "none"}, "notes_on_the_results": {"notes": ["Every transition is moved up by 0.35 eV, which without the coupling would make the least direct gap 2.33 eV, as in HSE06. The coupling narrows r²SCAN's least direct gap by 0.25 eV, to 1.73 eV, which the shift makes 2.08 eV. It narrows r²SCAN's band gap by 0.42 eV, and the same change turns the 1.98 eV in HSE06 into 1.56 eV.", "The absorption at 589 nm is rough: near that height above the edge, a sum on this k-mesh without the coupling is up to 50% off the converged absorption. The absorption that is given below without the coupling is the converged one.", "The polarisations' onsets lie close together: their spread, from where one reaches 1 per μm to where all do, is 0.04 eV.", "Up to 9 eV, the mean ε₂, smoothed by 0.1 eV, has peaks of 8.1 at 4.2 eV and 7.9 at 5.4 eV.", "Light of 589 nm lies above the direct gap, so the index there is the real part of a complex one, which we haven't tested and which can change fast with the wavelength. The mean index doesn't rise from 656 nm to 486, where it is 3.20 and 3.10, so it has no Abbe number.", "Sunlight (AM1.5G) offers 26.9 mA/cm² above the band gap of 1.56 eV, of which a film 500 nm thick on a mirror, with no reflection at its front, absorbs 12.8 by direct transitions. With only the radiative loss of a perfect absorber with that gap, a film's efficiency would be 14.6%. With so indirect a gap a real film also absorbs with a phonon's help, as silicon does, and could be far more efficient.", "Without the coupling, by the same functional and shift, absorption would reach 1 per μm at 2.33 eV, which is 0.35 eV above its band gap of 1.98 eV; the spread between polarisations would be 0.19 eV; the index at 589 nm would be 3.11; a film's efficiency would be 12.8%."]}, "run_times": {"this_property": ["r²SCAN single point, 2 runs (5 atoms): 4 s (64 k-points) and 6 s (240 k-points) on 4 vCPUs (AMD EPYC).", "r²SCAN single point with band energies, 3 runs (5 atoms, 64 k-points): from 5 s (bands at 22 k-points) to 8 s (bands at 78 k-points) on 4 vCPUs (AMD EPYC), summing to 19 s.", "HSE06 single point with band energies (5 atoms, 72 k-points, bands at 6 k-points): 26 s on 16 vCPUs (Intel Xeon).", "r²SCAN+SOC single point with band energies (5 atoms, 64 k-points, with a search for the band edges over many further k-points): 35 s on 16 vCPUs (AMD EPYC).", "r²SCAN+SOC single point with independent-particle optics (5 atoms, 135 k-points, 8,640-point k-mesh for the optics, 78 empty bands): 11 min on 32 vCPUs (AMD EPYC).", "r²SCAN single point with independent-particle optics (5 atoms, 135 k-points, 8,640-point k-mesh for the optics, 39 empty bands): 3.4 min on 16 vCPUs (Intel Xeon).", "r²SCAN single point with independent-particle optics (5 atoms, 120 k-points, 39 empty bands, k·p interpolation between the k-points): 97 s on 4 vCPUs (AMD EPYC).", "Together these used 7.0 vCPU-hours."]}}